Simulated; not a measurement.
{"formula": "CeAu2Cd", "space_group": "Fm-3m", "property": "optical response and colour of a metal", "method": {"name": "r²SCAN", "program": "dft", "known_error": "In our tests on 21 metals, its reflectance near 633 nm missed the measured one by 4 percentage points in the median, but by 19 to 28 in copper, TiN and AuAl₂, and in an earlier test by 38 in VN."}, "notes": ["The spectrum is that of independent particles, without local fields or spin–orbit coupling. The free electrons' damping isn't calculated, but taken as 0.1 eV. The transitions between bands are smeared by 0.1 eV, and their lifetimes, which would smooth peaks and dips, are left out.", "A reflectance is a flat surface's at normal incidence, and the colour is that of its mirror reflection in daylight. They and ε are means over polarisations. The film is free-standing and has that mean ε, and the sunlight is AM1.5G. The sphere is far smaller than the wavelength, and a value for a range is a mean over photon energy. The dip is the lowest clear local minimum from 390 to 750 nm, and its place is only rough.", "r²SCAN puts the filled d bands of Au too high, so any transitions from them begin too low, in a true metal by some tenths of an eV. These are the figures of the magnetic order that is given, and can change much with that order. The plasma energy and colour can be far off if the moments are false. Correlation, which makes the electrons of a narrow f band heavier, is left out, so the real plasma energies are probably lower. r²SCAN misplaces the f levels of Ce, so the transitions from or to them are unreliable.", "The lowest plasmon is taken as the first energy at which ε₁ rises through zero with an ε₂ under 2, or under 5 if that zero is sharp. The strongest peak of energy loss can lie far higher. Over 8 eV ε₁ often grazes zero, so the plasmon can be many eV wide, and another zero could have counted. Its energy hasn't been tested against measurement.", "The remaining notes are on the crystal's structure and ground state.", "r²SCAN leaves the 4f electron of trivalent Ce at the Fermi level, which can make an insulator a metal. A partly filled 4f shell has several states in r²SCAN, and a calculation can end in one that is up to 0.1 eV per atom above the lowest.", "r²SCAN can give a metal moments that are too large, or that the real one lacks, and can choose the wrong order."], "caution": "The crystal's structure or ground state is in some doubt; see the notes after the results.", "structure": {"cell": {"a": 7.113}, "sites": [["Ce", "4a", 0, 0, 0], ["Au", "8c", 0.25, 0.25, 0.25], ["Cd", "4b", 0.5, 0.5, 0.5]], "relaxed_in": "r²SCAN", "starting_structure": "a calculated one from the Open Quantum Materials Database"}, "values": {"unscreened_plasma_energy_of_free_electrons_eV": 5.4, "lowest_plasmon_eV": 11.43, "interband_onset_eV": null, "reflectance_percent": {"450 nm": 41, "550 nm": 53, "633 nm": 56, "650 nm": 58}, "permittivity_at_633_nm": {"ε1": -5.4, "ε2": 10}, "dip_in_reflectance": {"wavelength_nm": 430, "reflectance_percent": 39}, "interband_ε2": {"0.5 eV": 66, "0.75 eV": 42, "1 eV": 28, "1.25 eV": 21, "1.5 eV": 12, "2 eV": 9.8, "3 eV": 9.3, "5 eV": 5.7}, "plasmonic_quality_−ε1/ε2_at_633_nm": 0.53, "colour_CIELAB": {"L*": 77, "a*": -3, "b*": 11, "C*": 11}, "sunlight_absorbed_by_an_opaque_piece_percent": 35, "daylight_through_a_10_nm_film_percent": 38, "absorption_of_a_small_sphere_in_water_um2_per_um3": {"400 to 700 nm": 26, "700 to 1350 nm": 5.3}, "mean_interband_ε2_from_800_to_2500_nm": 31}, "ground_state": {"method": "r²SCAN", "program": "dft", "energy_above_hull_meV_per_atom": 7, "magnetic_order": "ferromagnetic", "kind_of_order_is_decided_in_this_method": false}, "notes_on_the_results": {"notes": ["The mean ε₁ first rises through zero at 2.86 eV, but with an ε₂ of 8.1 that is too damped to count as a plasmon. The lowest zero that is sharp, or has little loss, is the plasmon at 11.43 eV.", "Up to 8 eV, the mean ε₂ of the transitions between bands has local peaks of 10 at 3.1 eV, 8.7 at 4.4 eV and 7.4 at 5.8 eV. It is already over 1 at 0.3 eV, the lowest energy that is looked at, so no onset is given. A clear window, in which it stays under 1 just above the plasmon, is looked for only where the plasmon lies under 5 eV.", "Between 0.5 and 5 eV, a small sphere of it in water absorbs with its most prominent peak at 3.56 eV, where its cross-section for each volume is 54 μm² per μm³ and ε is −1.4 + 6.4i. By 5 eV that cross-section has risen further, to 66. The sphere's plasmon needs ε₁ near −3.5 and a small ε₂.", "The remaining notes are on the crystal's structure and ground state.", "The magnetic order is undecided, since the lowest states are too close to rank with confidence."]}, "run_times": {"this_property": ["r²SCAN single point with independent-particle optics (4 atoms, 14×14×14 k-mesh, 38 empty bands, k·p interpolation between the k-points, spin-polarised): 20 min on 4 vCPUs (Intel Xeon)."]}}